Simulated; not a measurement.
{"material": "amorphous HfSiO₄", "defect": "Mn in place of Si", "method": "These results are calculated by density functional theory, in the hybrid HSE06 unless a key names another functional. The film is modelled by 6 periodic cells, with no surface, which were chosen from 8 for a low energy, a wide gap and few dangling bonds. First the learned potential PET-MAD-S 1.6 quenched them from the melt at about 70 K/ps, with springs to keep hot anions from pairing. r²SCAN then aged each by keeping whichever of over 100 local disturbances lowered it, and r²SCAN+rVV10 relaxed it to zero stress. Plain r²SCAN then relaxed its atoms once more. Each site is a random Si atom of a cell. The film only relaxes about the defect, and isn't melted or annealed with it, so an impurity that was there during growth may be bonded otherwise. Our plane-wave PAW DFT code relaxed each charge at fixed volume and spin, first in r²SCAN (500 eV) from distorted starts and from the neighbouring charges' structures, and then in HSE06 (450 eV) from the best of those, at Γ. Spin–orbit coupling and zero-point motion are left out. Charged cells have Kumagai and Oba's correction, and vertical levels that of Gake et al., both in our own code, with the film's dielectric constants from perturbation theory in r²SCAN, at Γ in one to three of its cells.", "known_error": "In our tests, mostly on vacancies, H and main-group guests in oxides and nitrides, a site's thermodynamic level in HSE06 moved by 0.05 eV in VASP at the same structures (root mean square), by 0.2 in a cell four times as large, and by 0.2 with 60% more starts, which moved a mean of six sites by 0.1. Most hardly moved, and a few by 1 eV or more. Those starts moved HSE06's vertical levels by 0.4 eV, and formation energies in both HSE06 and r²SCAN by 0.2, apart from two sites in Si₃N₄. Where we compared them, HSE06's gaps of such cells lay from about 1.5 eV under measured ones (SiO₂ and AlN) to about 1 over (Nb₂O₅), so whether a level near an edge is in a real film's gap isn't settled.", "check_against_measurements": "In HSE06, eleven vertical levels in amorphous oxides were 0.9 eV from measured absorption, photoemission and detrapping energies (root mean square), which misses our bar of 0.6, though an absorption also has the attraction that these leave out. The error in a change was 1.2 eV, against 2.1 for predicting none. HSE06's thermodynamic levels in two silicate glasses failed against redox potentials in melts: under 80% of pairs were in order, and changes were worse than predicting none. A melt compensates each charge and these cells don't, and the errors follow the defect's charge, by about 1 eV for each unit.", "definitions": "A level is the Fermi level at which two relaxed charges are equal in energy, whatever barrier lies between them. A vertical level keeps the atoms of its first charge, and has no attraction between electron and hole. Each method's edges are its own highest filled and lowest empty levels of the same cell with nothing added. They can be tail states, and they and the film's own traps can lie on the miscoordinated atoms that a fast quench leaves. U is the level at which a charge gains an electron less that at which it loses one. It is given only at sites where every carrier is on or beside the defect, and the spin on the Mn changes in both steps with no bond between anions made or broken, so its mean needn't be the difference of the mean levels. A carrier counts as spread if under about half of it lies in a sphere of 15 atoms' volume. So small a cell can't hold a shallow, hydrogen-like state. A state with no unpaired electron is spin-restricted. Each method has its own state of each charge, which is the lowest that it found, except that one with a spread carrier has to be 0.7 eV lower to count, and one with a carrier trapped elsewhere 0.5 eV. Charges that weren't tried can be lower, as the film itself can trap further carriers. A bond is any contact within 0.45 Å of the covalent radii's sum that no third atom bridges at over 80°. Formation energies have the Fermi level at the method's own valence edge, and exchange atoms with δ-Mn and Si. They leave out what the glass itself gained, where undoing the defect shows a gain. If the Mn held all the change, its formal valence would be the charge plus 4. An atom's spin or share is that in its Voronoi cell.", "charges_tried": ["+1", "0", "−1", "−2"], "site": "3 of 6", "place_angstrom": [10.4, 6.05, 4.17], "bonds_of_the_Si_that_was_there_in_r2scan": "O at 1.59, O at 1.63, O at 1.64, O at 1.64 Å", "the_host_cells_atoms_by_number_of_bonds_in_r2scan": {"Hf": {"5": 3, "6": 9, "7": 6}, "O": {"2": 35, "3": 35, "4": 2}, "Si": {"4": 18}}, "structure_before_relaxing_made_from_the_r2scan_host": {"lattice_angstrom": [[11.518, -0.113, 0.34], [-0.113, 11.461, 0.199], [0.34, 0.199, 11.289]], "positions_angstrom": {"Hf1": [7.66, 9.2, 2.18], "Hf2": [6.88, 6.23, 3.73], "Hf3": [9.66, 10.24, 7.6], "Hf4": [7.88, 3.55, 4.8], "Hf5": [10.28, 5.76, 9.98], "Hf6": [1.87, 8.16, 2.47], "Hf7": [10.61, 1.58, 5.61], "Hf8": [9.3, 8.92, 10.45], "Hf9": [7.27, 6.75, 11.38], "Hf10": [7.3, 0.22, 5.04], "Hf11": [2.53, 3.62, 5.85], "Hf12": [1.2, 1.51, 1.29], "Hf13": [2.42, 6.29, 8.42], "Hf14": [11.29, 7.45, 7.28], "Hf15": [5.84, 5.38, 6.86], "Hf16": [1.48, 0.86, 7.5], "Hf17": [9.59, 0.59, 2.69], "Hf18": [4.98, 1.98, 6.75], "O19": [6.54, 9.59, 6.0], "O20": [5.34, 0.03, 6.17], "O21": [5.98, 5.49, 8.83], "O22": [7.21, 1.67, 10.68], "O23": [5.86, 9.75, 2.57], "O24": [10.62, 7.07, 11.47], "O25": [10.53, 7.1, 2.91], "O26": [0.44, 6.56, 8.76], "O27": [6.72, 6.99, 5.91], "O28": [11.37, 9.42, 6.47], "O29": [9.76, 3.47, 5.84], "O30": [6.53, 2.09, 5.36], "O31": [7.47, 4.14, 2.76], "O32": [2.27, 10.68, 8.38], "O33": [4.5, 3.94, 6.6], "O34": [4.78, 9.69, 8.24], "O35": [9.92, 5.5, 7.9], "O36": [4.1, 11.14, 3.84], "O37": [10.92, 6.75, 5.5], "O38": [9.6, 9.0, 1.24], "O39": [0.94, 3.48, 1.36], "O40": [8.79, 10.44, 9.35], "O41": [4.07, 6.64, 6.83], "O42": [8.59, 7.06, 9.86], "O43": [3.47, 5.2, 9.66], "O44": [3.64, 10.18, 10.57], "O45": [4.86, 0.98, 9.79], "O46": [3.94, 9.11, 5.83], "O47": [4.98, 6.28, 3.23], "O48": [0.95, 9.36, 3.75], "O49": [2.9, 8.11, 9.14], "O50": [2.88, 7.24, 4.4], "O51": [5.47, 6.03, 11.29], "O52": [6.28, 4.71, 4.91], "O53": [9.72, 2.86, 8.24], "O54": [4.51, 0.02, 1.01], "O55": [0.67, 8.42, 0.95], "O56": [7.76, 8.18, 4.07], "O57": [0.88, 2.35, 5.79], "O58": [3.36, 9.27, 2.07], "O59": [7.47, 6.99, 1.95], "O60": [11.11, 0.34, 1.5], "O61": [1.78, 7.71, 6.72], "O62": [3.01, 4.6, 4.2], "O63": [3.63, 1.87, 4.95], "O64": [3.06, 2.02, 7.4], "O65": [8.87, 5.54, 4.36], "O66": [5.37, 3.51, 10.48], "O67": [1.83, 4.95, 7.04], "O68": [8.08, 4.77, 0.2], "O69": [8.18, 10.69, 3.71], "O70": [2.5, 6.3, 2.16], "O71": [0.56, 1.94, 8.87], "O72": [9.82, 1.42, 10.4], "O73": [8.67, 0.18, 6.36], "O74": [10.49, 8.63, 8.75], "O75": [10.81, 3.91, 10.33], "O76": [2.63, 1.03, 11.13], "O77": [8.84, 8.62, 6.59], "O78": [10.95, 2.26, 3.45], "O79": [10.83, 11.32, 4.65], "O80": [7.52, 8.84, 11.43], "O81": [8.19, 11.25, 1.25], "O82": [11.07, 0.33, 7.19], "O83": [8.67, 1.66, 4.22], "O84": [1.79, 11.28, 5.4], "O85": [9.98, 4.26, 1.9], "O86": [8.54, 2.22, 1.32], "O87": [6.26, 2.34, 8.23], "O88": [11.47, 4.84, 3.86], "O89": [7.74, 4.32, 6.9], "O90": [2.12, 1.01, 2.9], "Si91": [3.19, 7.68, 5.93], "Si92": [7.57, 8.34, 5.68], "Si93": [11.27, 3.71, 2.73], "Si94": [9.3, 4.13, 7.3], "Si95": [10.69, 7.78, 1.45], "Si96": [8.47, 3.89, 1.51], "Si97": [5.95, 2.17, 9.79], "Si98": [3.33, 9.64, 9.08], "Si99": [4.42, 10.41, 2.42], "Si100": [5.05, 9.92, 6.68], "Si101": [5.02, 5.05, 10.07], "Si102": [3.41, 5.94, 3.43], "Si103": [0.46, 10.37, 4.87], "Si104": [4.0, 0.22, 10.91], "Si105": [8.57, 1.3, 11.39], "Si106": [2.99, 0.63, 4.18], "Si107": [10.66, 2.5, 9.55], "Mn108": [10.4, 6.05, 4.17]}}, "gap_in_hse06_ev": 6.04, "gap_in_r2scan_ev": 4.88, "levels": [{"charges": "+1/0", "above_valence_edge_in_hse06_ev": 1.2, "below_conduction_edge_in_hse06_ev": 4.84, "above_valence_edge_in_r2scan_ev": 0.97}, {"charges": "0/−1", "above_valence_edge_in_hse06_ev": 2.11, "below_conduction_edge_in_hse06_ev": 3.93, "above_valence_edge_in_r2scan_ev": 1.87}, {"charges": "−1/−2", "above_valence_edge_in_hse06_ev": 3.56, "below_conduction_edge_in_hse06_ev": 2.47, "above_valence_edge_in_r2scan_ev": 3.06}], "vertical_levels": [{"from_charge": "+1", "to_charge": "0", "above_valence_edge_in_hse06_ev": 2.79, "below_conduction_edge_in_hse06_ev": 3.25}, {"from_charge": "0", "to_charge": "+1", "above_valence_edge_in_hse06_ev": -0.15, "below_conduction_edge_in_hse06_ev": 6.18, "notes_on_hse06": ["Here it lies within the valence band."]}, {"from_charge": "0", "to_charge": "−1", "above_valence_edge_in_hse06_ev": 3.7, "below_conduction_edge_in_hse06_ev": 2.34}, {"from_charge": "−1", "to_charge": "0", "above_valence_edge_in_hse06_ev": 0.68, "below_conduction_edge_in_hse06_ev": 5.36}, {"from_charge": "−1", "to_charge": "−2", "above_valence_edge_in_hse06_ev": 5.49, "below_conduction_edge_in_hse06_ev": 0.54}, {"from_charge": "−2", "to_charge": "−1", "above_valence_edge_in_hse06_ev": 1.84, "below_conduction_edge_in_hse06_ev": 4.2}], "u_by_charge_in_hse06_ev": {"0": 0.91, "−1": 1.45}, "states_in_hse06": [{"charge": "+1", "unpaired_electrons": 2, "carriers": "on or beside the defect", "lowest_of_the_charges_tried_at_fermi_levels": "below 1.20 eV", "formation_energy_in_r2scan_ev": 3.59, "correction_included_in_hse06_ev": 0.25, "bonds_of_the_added_Mn": "O at 1.62, O at 1.65, O at 1.72, O at 1.72 Å", "atoms_with_most_spin": [{"atom": "Mn108", "spin": 1.71}, {"atom": "O37", "spin": 0.12, "from_the_added_atom_angstrom": 1.6, "bonds": "Mn at 1.62, Hf at 2.06 Å"}], "unpaired_electrons_tried_in_either_method": [0, 2], "starts": {"HSE06": 1, "r²SCAN": 10}, "largest_force_ev_per_angstrom": 0.027, "relaxed_positions_of_atoms_that_moved_over_0.15_angstrom": {"O25": [10.7, 7.17, 2.82], "O55": [0.72, 8.53, 0.86], "Si95": [10.76, 7.88, 1.33]}}, {"charge": "0", "unpaired_electrons": 3, "carriers": "on or beside the defect", "lowest_of_the_charges_tried_at_fermi_levels": "above 1.20 eV and below 2.11 eV", "formation_energy_in_r2scan_ev": 4.56, "bonds_of_the_added_Mn": "O at 1.68, O at 1.76, O at 1.77, O at 1.87, O at 2.49 Å", "atoms_with_most_spin": [{"atom": "Mn108", "spin": 2.71}], "unpaired_electrons_tried_in_either_method": [1, 3], "starts": {"HSE06": 1, "r²SCAN": 10}, "largest_force_ev_per_angstrom": 0.026, "relaxed_positions_of_atoms_that_moved_over_0.15_angstrom": {"O22": [7.26, 1.81, 10.73], "O24": [10.72, 7.24, 11.32], "O25": [11.06, 7.18, 2.7], "O55": [0.8, 8.69, 0.73], "O65": [8.79, 5.48, 4.49], "O85": [9.99, 4.42, 2.14], "O86": [8.66, 2.32, 1.35], "O88": [11.64, 4.77, 3.95], "Si95": [10.87, 7.95, 1.28], "Mn108": [10.39, 6.02, 4.01]}}, {"charge": "−1", "unpaired_electrons": 4, "carriers": "on or beside the defect", "lowest_of_the_charges_tried_at_fermi_levels": "above 2.11 eV and below 3.56 eV", "formation_energy_in_r2scan_ev": 6.43, "correction_included_in_hse06_ev": 0.1, "bonds_of_the_added_Mn": "O at 1.76, O at 1.86, O at 1.92, O at 2.05, O at 2.25 Å", "atoms_with_most_spin": [{"atom": "Mn108", "spin": 3.66}], "unpaired_electrons_tried_in_either_method": [0, 2, 4], "starts": {"HSE06": 1, "r²SCAN": 15}, "largest_force_ev_per_angstrom": 0.035, "relaxed_positions_of_atoms_that_moved_over_0.15_angstrom": {"Hf6": [1.69, 8.1, 2.39], "Hf12": [1.22, 1.38, 1.22], "O22": [7.3, 1.9, 10.74], "O24": [10.71, 7.29, 11.29], "O25": [11.04, 7.18, 2.67], "O39": [0.84, 3.32, 1.24], "O45": [5.02, 0.91, 9.91], "O55": [0.78, 8.73, 0.73], "O62": [3.17, 4.61, 4.15], "O65": [8.66, 5.54, 4.51], "O68": [8.32, 4.89, 0.33], "O81": [8.18, 11.39, 1.3], "O85": [10.05, 4.4, 2.34], "O86": [8.77, 2.35, 1.34], "O88": [11.95, 4.59, 3.97], "Si93": [11.45, 3.6, 2.84], "Si95": [10.84, 7.97, 1.29], "Si96": [8.61, 3.98, 1.64], "Si105": [8.65, 1.43, 11.44], "Mn108": [10.45, 5.79, 4.06]}}, {"charge": "−2", "unpaired_electrons": 5, "carriers": "on or beside the defect", "lowest_of_the_charges_tried_at_fermi_levels": "above 3.56 eV", "formation_energy_in_r2scan_ev": 9.5, "correction_included_in_hse06_ev": 0.44, "bonds_of_the_added_Mn": "O at 1.90, O at 2.01, O at 2.04, O at 2.23 Å", "atoms_with_most_spin": [{"atom": "Mn108", "spin": 4.59}], "unpaired_electrons_tried_in_either_method": [1, 3, 5], "starts": {"HSE06": 1, "r²SCAN": 15}, "largest_force_ev_per_angstrom": 0.019, "relaxed_positions_of_atoms_that_moved_over_0.15_angstrom": {"Hf6": [1.7, 8.16, 2.37], "Hf9": [7.34, 6.72, 11.54], "Hf11": [2.24, 3.82, 5.31], "Hf12": [1.25, 1.35, 1.15], "Hf13": [2.46, 6.23, 8.29], "Hf14": [11.44, 7.62, 7.35], "Hf18": [4.87, 2.06, 6.66], "O22": [7.4, 1.93, 10.62], "O24": [10.75, 7.31, 11.28], "O25": [11.14, 7.18, 2.65], "O32": [2.03, 10.53, 8.42], "O33": [4.31, 3.95, 6.52], "O34": [4.6, 9.7, 8.12], "O35": [9.61, 5.32, 8.16], "O37": [10.87, 6.63, 5.92], "O39": [0.94, 3.29, 1.33], "O45": [5.17, 0.8, 9.92], "O46": [4.01, 9.09, 5.66], "O47": [5.12, 6.45, 3.02], "O51": [5.59, 5.92, 11.23], "O55": [0.77, 8.81, 0.73], "O58": [3.27, 9.27, 2.25], "O59": [7.66, 7.03, 2.06], "O61": [1.9, 7.79, 6.68], "O62": [3.34, 4.62, 3.86], "O63": [3.41, 1.97, 4.94], "O64": [3.25, 1.59, 7.62], "O65": [8.66, 5.45, 4.48], "O67": [1.89, 5.0, 6.76], "O68": [8.42, 4.89, 0.36], "O70": [2.6, 6.42, 1.99], "O76": [2.76, 0.99, 11.01], "O78": [10.99, 2.1, 3.52], "O85": [10.18, 4.3, 2.32], "O86": [8.83, 2.3, 1.31], "O88": [12.14, 4.33, 4.18], "O89": [7.62, 4.18, 6.87], "Si93": [11.52, 3.53, 2.93], "Si94": [9.16, 4.01, 7.37], "Si95": [10.87, 7.98, 1.28], "Si96": [8.73, 3.93, 1.65], "Si102": [3.58, 6.05, 3.21], "Si104": [4.11, 0.12, 10.89], "Mn108": [10.58, 5.94, 4.18]}}]}